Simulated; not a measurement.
{"fragment": "N(CH3)3", "formula": "C3H9N", "face": "Pt(111)", "about": "Part of a network of reactions for the thermal atomic layer deposition of Pt on itself. The slab was cut from the crystal at rev-vdW-DF2's lattice (a = 3.954 Å), and is 6.8 Å thick, with its lowest 50% of atoms held. In rev-vdW-DF2's tests of this slab with Cl, CO and an adatom, a finer k-mesh than the energies' moved an energy of adsorption by up to 0.02 eV (1.5%), a wider cell (where the site was the same) by 0.03 eV (1.7%), and more held layers by 0.04 eV (2.7%), where the percentages are of those energies' mean size.", "method": "Plane-wave PAW DFT. rev-vdW-DF2 made the structures and vibrations, from starts that learned potentials proposed, and r²SCAN+rVV10, optB88-vdW and RPBE are single points on those structures. optB88-vdW is close kin to rev-vdW-DF2, so their agreement shows little, and RPBE has no dispersion, so it binds large fragments too weakly. A star marks what is adsorbed. Each fragment is alone in its cell on a clean face, where a film that grows is crowded and rough. Energies are electronic, with no zero-point energy unless they say so. The slab is Pt76, with its lowest 38 atoms held, in a cell of 1.29 nm² by 25 Å, with a dipole correction. Its k-mesh is 2×2 shifted for structures and 3×3 shifted for energies, which are extrapolated from a Gaussian smearing of 0.2 eV. Each energy had a search for lower electronic states. rev-vdW-DF2's also tested for a magnet, and the other methods have spin only where it found one. Free molecules and solids were relaxed in rev-vdW-DF2 too, in cells and meshes of their own, and each method has one cutoff for them and the slab. Atoms count as bonded within 1.22 times the sum of their covalent radii plus 0.1 Å, and hollows of different stacking aren't told apart. Wavenumbers are with the slab held still, so by the reduced mass the stretch of a bond to one of its atoms is too low, by up to about half where that atom is much the lighter.", "search": "The learned potential PET-MAD relaxed 112 starts, which were made by docking it at random sites. It then tried 64 changes to the lowest. Another learned potential relaxed 144 more starts. DFT relaxed 2 of the proposed structures.", "known_errors": ["Against 9 binding energies of H, O and small molecules on Ru, Rh and Ir, derived from measurements, the mean absolute error was 0.33 eV (29% of the mean size) in rev-vdW-DF2, 0.49 (43%) in r²SCAN+rVV10, 0.33 (29%) in optB88-vdW and 0.29 (25%) in RPBE. In rev-vdW-DF2, all of them were too strong. RPBE's error is mostly that of NH₃ and two alkanes, which it binds too weakly or not at all. In rev-vdW-DF2, 7 differences between them of over 0.2 eV (0.61 on average) were 25% off, and 100% had the right sign. So rev-vdW-DF2 missed our pass mark (0.2 eV and 25%, with differences under 50% off and 85% right in sign). Trends between faces are barely tested. No measured case had a halogen, a precursor or a large ligand, or was on Mo or a compound.", "A random 75 early fragments were searched again, about three times as hard and from another seed. In rev-vdW-DF2 that found a state over 0.1 eV lower (3% of a mean formation energy) in 6 of them, by at most 0.8 eV. The larger ones among them had had about 50 to 65 starts on PET-MAD, where later ones have 112."], "adsorption_energy_eV": {"reaction": "N(CH3)3(g) → N(CH3)3*", "rev-vdW-DF2": -1.42, "r²SCAN+rVV10": -1.71, "optB88-vdW": -1.48, "RPBE": -0.16, "range": "1.55 eV, 130% of their mean size (0.29 eV without RPBE)", "signs": "agree"}, "formation_energy_eV": {"reaction": "3 CH4(g) + NH3(g) → N(CH3)3* + 3 H2(g)", "rev-vdW-DF2": 1.21, "r²SCAN+rVV10": 1.25, "optB88-vdW": 1.14, "RPBE": 3.01, "range": "1.87 eV, 113% of their mean size (0.11 eV without RPBE)", "signs": "agree"}, "desorption": {"about": "Whole, by detailed balance with an ideal gas, assuming that every collision sticks with no barrier, on 15 sites a nm². It may react sooner. The adsorbate's atoms vibrate harmonically on a rigid slab, with imaginary modes and those under 50 cm⁻¹ raised to that, which understates the entropy of what is loosely bound.", "°C": [200, 300, 400], "rev-vdW-DF2_zero_point_change_on_adsorbing_eV": 0.06, "free_energy_of_adsorption_at_10_Pa_eV": {"rev-vdW-DF2": [-0.1, 0.15, 0.41], "r²SCAN+rVV10": [-0.4, -0.14, 0.12], "optB88-vdW": [-0.16, 0.09, 0.35]}, "log10_rate_constant_per_s": {"rev-vdW-DF2": [2.9, 5.3, 7.0], "r²SCAN+rVV10": [-0.2, 2.8, 4.8], "optB88-vdW": [2.3, 4.8, 6.6], "range": [3.1, 2.5, 2.2]}, "unbound_at_this_structure_or_too_weakly_bound_for_a_rate_in": ["RPBE"]}, "in_rev-vdW-DF2": {"bonded": "N to 1 Pt", "bonds_to_the_slab_Å": {"N5–Pt(s)": [2.22]}, "own_bonds_Å": {"C1–N5": 1.49, "N5–C6": 1.49, "N5–C10": 1.49}, "bader_charge_e": 0.28, "bader_charges_e": {"C1": 0.28, "N5": -0.87, "C6": 0.28, "C10": 0.28}, "work_function_eV": {"clean": 5.95, "with_it": 4.79}, "d_band_centre_of_the_bonded_atoms_when_clean_eV": -2.18, "largest_move_of_a_slab_atom_Å": 0.18, "wavenumbers_cm-1": "46 76 78 188 244 245 284 340 340 420 422 496 799 958 958 1026 1078 1078 1184 1213 1214 1376 1376 1402 1406 1407 1411 1429 1430 1441 2897 2898 2904 2982 2982 2986 3008 3008 3009", "structure_Å": "C1 0.00 0.00 2.93; H2 0.02 0.03 4.03; H3 -1.03 -0.13 2.57; H4 0.62 -0.84 2.57; N5 0.54 1.28 2.40; C6 -0.29 2.39 2.93; H7 -1.32 2.27 2.57; H8 -0.27 2.37 4.03; H9 0.11 3.35 2.57; C10 1.93 1.45 2.92; H11 1.89 1.44 4.03; H12 2.34 2.40 2.57; H13 2.56 0.62 2.57; Pt(s) 0.54 1.28 0.18"}, "run_times": ["a search for a fragment's poses with the learned potential PET-MAD (89 atoms): 454 s on 16 vCPUs (AMD EPYC).", "relaxations with a learned potential, and not DFT (89 atoms): 6 s on one shared H100.", "rev-vdW-DF2 relaxation of a slab, 3 runs (76 to 89 atoms): 85 to 325 s each on 16 vCPUs (AMD EPYC, Intel Xeon).", "rev-vdW-DF2 single point on a slab, with a search for lower electronic states, 3 runs (76 to 89 atoms): 26 to 656 s each on 16 vCPUs (AMD EPYC).", "r²SCAN+rVV10 single point on a slab, with a search for lower electronic states, 2 runs (76 to 89 atoms): 201 to 442 s each on 16 vCPUs (AMD EPYC, Intel Xeon).", "optB88-vdW single point on a slab, with a search for lower electronic states, 2 runs (76 to 89 atoms): 106 s each on 16 vCPUs (AMD EPYC).", "RPBE single point on a slab, with a search for lower electronic states, 2 runs (76 to 89 atoms): 88 to 212 s each on 16 vCPUs (Intel Xeon).", "rev-vdW-DF2 force constants of an adsorbate by finite differences in the DFT code, 3 runs (89 atoms): 822 to 1,084 s each on 16 vCPUs (AMD EPYC, Intel Xeon)."]}